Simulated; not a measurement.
{"formula": "ThMoB4", "space_group": "Cmmm", "property": "a calculation that gave no result", "of": {"calculation": "magnetocrystalline anisotropy", "settings": {"functional": "r2SCAN", "self-consistent": false}}, "method": {"name": "magnetocrystalline anisotropy, for the crystal as relaxed in r²SCAN", "program": "dft"}, "caution": "The crystal's structure or ground state is in some doubt; see the notes after the results.", "structure": {"cell": {"a": 7.496, "b": 9.621, "c": 3.79}, "sites": [["Th", "4i", 0, 0.1981, 0], ["Mo", "4g", 0.3291, 0, 0], ["B", "4h", 0.1299, 0, 0.5], ["B", "4j", 0, 0.4103, 0.5], ["B", "8q", 0.2206, 0.3442, 0.5]], "relaxed_in": "r²SCAN", "starting_structure": "a measured one from the Crystallography Open Database"}, "ground_state": {"method": "r²SCAN", "program": "dft", "energy_above_hull_meV_per_atom": 0, "magnetic_order": "ferromagnetic", "kind_of_order_is_decided_in_this_method": false}, "notes_on_the_results": {"notes": ["The anisotropy is not settled, since the spins' response to spin–orbit coupling could not be solved.", "The remaining notes are on the crystal's structure and ground state.", "The magnetic order is undecided, since the lowest states are too close to rank with confidence. DFT often gives a metal weak moments that the real one lacks, so this one's may not be real."]}, "run_times": {"this_calculation": ["r²SCAN single point with force-theorem magnetic anisotropy, stopped by an error (12 atoms, 324 k-points, spin-polarised): 26 s on 16 vCPUs (AMD EPYC)."]}}